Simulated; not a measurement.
{"formula": "Tl4Ta2Se11", "space_group": "P-1", "property": "refractive index and optical absorption", "method": {"name": "r²SCAN+rVV10 by independent particles, moved to HSE06's gap, without excitons, local fields, phonons or spin–orbit coupling", "program": "dft", "known_error": "In our tests on 54 crystals with direct gaps over 1.2 eV, it missed the refractive index measured below the gap by 3% on average, while Abbe numbers were about a quarter too high, and absorption near the edge was often only half the measured."}, "notes": ["If p, d or f levels of Tl form a band edge, spin–orbit coupling mixes them, which can brighten a weak or forbidden transition, though not one that parity forbids.", "The onsets share the error of HSE06's gap. In our tests on 150 semiconductors to which it gave 1 to 4 eV, HSE06 missed the measured gap by 0.3 eV on average, and was up to about 1 eV too narrow in ionic ones.", "Coordinates of k are in the reciprocal axes of the conventional cell.", "The remaining notes are on the crystal's structure and ground state.", "Without spin–orbit coupling, a narrow gap in r²SCAN+rVV10 of a compound of Sb, Te, Hg or Tl can be too wide as well as too narrow."], "caution": "Some of these results are doubtful; see the notes after them.", "values": {"refractive_index_at_long_wavelengths": 3.04, "electronic_permittivity": 9.25, "refractive_index_at_589_nm": 3.84, "refractive_index_at_589_nm_by_polarisation": {"at 4° from c": 3.72, "at 15° from a": 3.84, "at 20° from b": 3.97}, "birefringence_at_long_wavelengths": 0.156, "birefringence_at_589_nm": 0.249, "abbe_number": null, "onset_of_direct_absorption_at_1_per_μm_eV": 1.72, "onset_above_band_gap_eV": 0.09, "onset_of_direct_absorption_at_10_per_μm_eV": 2.09, "direct_absorption_at_589_nm_per_μm": 11, "efficiency_of_an_ideal_solar_cell_0.5_μm_thick_by_direct_absorption_percent": 26.8}, "structure": {"cell": {"a": 7.945, "b": 9.168, "c": 13.774, "alpha": 73.03, "beta": 89.31, "gamma": 85.92}, "sites": [["Tl", "2i", 0.0087, 0.2796, 0.3867], ["Tl", "2i", 0.256, 0.5888, 0.919], ["Tl", "2i", 0.2882, 0.0211, 0.9284], ["Tl", "2i", 0.4422, 0.2389, 0.5151], ["Ta", "2i", 0.1618, 0.8915, 0.3106], ["Ta", "2i", 0.3791, 0.6305, 0.1986], ["Se", "2i", 0.0497, 0.3107, 0.6186], ["Se", "2i", 0.0974, 0.5517, 0.1499], ["Se", "2i", 0.1061, 0.9237, 0.7461], ["Se", "2i", 0.1065, 0.8179, 0.128], ["Se", "2i", 0.1483, 0.1463, 0.1659], ["Se", "2i", 0.2289, 0.9624, 0.4615], ["Se", "2i", 0.2378, 0.5962, 0.3915], ["Se", "2i", 0.374, 0.5108, 0.6837], ["Se", "2i", 0.4483, 0.3378, 0.253], ["Se", "2i", 0.4739, 0.8696, 0.2507], ["Se", "2i", 0.4779, 0.2929, 0.9651]], "relaxed_in": "r²SCAN+rVV10", "starting_structure": "a measured one from the Crystallography Open Database"}, "ground_state": {"method": "r²SCAN+rVV10", "program": "dft", "energy_above_hull_meV_per_atom": 0, "magnetic_order": "none"}, "notes_on_the_results": {"notes": ["Every transition is moved up by 0.45 eV, which makes the least direct gap 1.69 eV, as in HSE06. The band gap in HSE06 is 1.63 eV, and without phonons nothing is absorbed between the two.", "The transition across r²SCAN+rVV10's least direct gap, at a point near k = (−0.16, 0.44, 0.47), is weak: its Kane energy 2|p|²/m is 0.05 eV, as a mean over polarisations. The first transition at that point whose mean Kane energy is 1 eV or more lies 0.49 eV higher.", "The polarisations' onsets lie close together: their spread, from where one reaches 1 per μm to where all do, is 0.06 eV.", "Up to 9 eV, the mean ε₂, smoothed by 0.1 eV, has a peak of 11 at 5.0 eV.", "Light of 589 nm lies above the direct gap, so the index there is the real part of a complex one, which we haven't tested and which can change fast with the wavelength. The mean index doesn't rise from 656 nm to 486, where it is 3.72 and 3.65, so it has no Abbe number.", "Sunlight (AM1.5G) offers 24.6 mA/cm² above the band gap of 1.63 eV, of which a film 500 nm thick on a mirror, with no reflection at its front, absorbs 21.9 by direct transitions. With only the radiative loss of a perfect absorber with that gap, a film's efficiency would be 26.8%.", "Spin–orbit coupling, which is left out, narrows the least direct gap by 0.05 eV, and may move the onsets by as much."]}, "run_times": {"this_property": ["HSE06 single point with band energies (34 atoms, 6 k-points, bands at 10 k-points): 92 s on 32 vCPUs (Intel Xeon).", "r²SCAN+rVV10 single point with independent-particle optics (34 atoms, 18 k-points, 443 bands, k·p interpolation between the k-points): 3.1 min on 16 vCPUs (Intel Xeon).", "r²SCAN+rVV10 single point with independent-particle optics (34 atoms, 18 k-points, 1 k-point for the optics, 72 empty bands): 71 s on 16 vCPUs (Intel Xeon).", "Together these used 2.0 vCPU-hours."]}}